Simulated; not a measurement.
{"property": "XPS core-level shifts at a defect", "host": "wurtzite ZnO", "formula": "ZnO", "space_group": "P6_3mc", "defect": "F on a site of O next to a vacancy of O", "symbol": "F_O–v_O(+1)", "charge": 1, "series": ["Core-level shifts of F in wurtzite ZnO", "Core-level shifts of the host's atoms around a guest on a site of O next to a vacancy of O in wurtzite ZnO"], "method": "Every value is calculated by DFT, and not measured, in the plane-wave PAW program VASP 6.6.1. The cell has 140 sites, on a lattice from r²SCAN in our DFT code, with one mean-value k-point, a cutoff of 410 eV, a finer grid for the density than usual and the PAW files F, O and Zn. The start is the lowest state of this charge in an earlier search of many sites, shapes and spins, in r²SCAN and HSE06. Its relaxation is in the meta-GGA r²SCAN, as a closed shell. That state's bonds, charges and core levels are used to choose at most three atoms, within 5.5 Å of the defect. On that structure, r²SCAN, the screened hybrid HSE06 and the GGA PBEsol give each one's binding energy as the difference of two total energies (ΔSCF), without and with a whole core hole. Its electron leaves the cell, the valence electrons relax, and the atoms and the other core electrons are held. The hole has no spin, and there is no spin–orbit coupling. Such an energy holds a constant of the PAW file, so only its shift is given, from a reference in the same supercell. Our own code aligns each cell with the perfect one by its far atoms' core levels, and takes out the potential of a charged defect's images, as Kumagai and Oba's point charges (Phys. Rev. B 89, 195205) in the crystal's calculated static permittivity. Bader charges are from critic2, with the smooth valence density summed in the whole density's basins, so they can differ from all-electron ones. The warm-ups start from neutral atoms' density, which in a charged cell draws a harmless warning from VASP's mixer (BRMIX).", "definitions": "A positive shift is to a higher binding energy. It's that between two peaks of one sample, with one Fermi level, in the limit of few defects. A defect that moves the Fermi level also moves all the peaks together, which isn't counted. A charged defect's own potential is counted, with no screening by free carriers or by a nearby defect of the other sign. The initial-state part is from the Kohn–Sham core level in the ground state, and the screening part is the rest, which is negative where the electrons screen the hole better than at the reference. The final state is the one that an SCF with a closed shell reached, and there are no satellites, widths or intensities. Few atoms lie beside a dilute defect, so a shift doesn't show that its peak could be seen. A small v is a vacancy.", "lab_check": "This method missed its lab check, whose mark was a mean miss of 25%. On 36 shifts of a host's atom with one or two known bonds changed, r²SCAN's mean miss was 0.63 eV, or 56% of the measured shifts' mean size (59% in HSE06 and 52% in PBEsol). Of the 34 that were measured at 0.3 eV or more, it gave 33 the right sign and 1 almost no shift, but it gave the smaller shift of Si–H in silicon the wrong sign. All are lines of O, C, Si, Ge or As, so no metal's line was checked, and none was measured at a lone defect in a bulk crystal. They are of the same bond at a surface, at an interface or in a film, where its strain, screening and charge differ. Our shift was too large in 13 of the 14 where our defect was charged (mostly O–H), and too small in 15 of the 22 where it was neutral. On 6 shifts between two forms of a guest, mostly in heavily doped or implanted samples, r²SCAN's mean miss was 2.55 eV (89%), with every sign right. Most of that miss is from two shifts in SiO₂ between forms of opposite charge, which it made about 2.5 times too large.", "known_error": "In our tests in r²SCAN, a cell about twice as large moved 35 shifts at 16 charged defects by a mean 0.02 eV (1.5% of their mean size) and at most 0.08, and 12 shifts at 6 neutral ones by a mean 0.04 eV (6%) and at most 0.15, at a deep defect in silicon. A cutoff of 600 eV with harder PAW files for the light elements moved 20 shifts by a mean 0.01 eV (0.7%). Like atoms' core levels in the perfect cells differ by up to 0.04 eV, and mostly by under 0.01, so a shift of under 0.1 eV means little. Searching 61 defects again, with three times the random moves, found a lower state at 7 of their 183 stable charges (4%).", "lines": [{"line": "F 1s", "atom": "F1", "which": "the defect's own F", "neighbours_in_r²SCAN": "4 Zn at 2.14 to 2.32 Å", "Bader_charge_in_r²SCAN_e": -0.8, "against": "the line of F_O(+1) in the same crystal", "shift_eV": {"r²SCAN": -0.19, "HSE06": -0.21, "PBEsol": -0.17}, "agreement_between_methods": "The three methods agree on the sign. They span 0.04 eV, or 21% of their mean size.", "parts_in_r²SCAN_eV": {"initial_state": -0.14, "screening": -0.05}, "alignment_and_images_included_in_r²SCAN_eV": -0.04, "reference_sites_in_r²SCAN": [{"neighbours": "4 Zn at 2.16 to 2.20 Å", "Bader_charge_e": -0.8}]}, {"line": "Zn 2p", "atom": "Zn2", "which": "the Zn whose bonds the defect changes most, or one of several such, which is on or near a site of its own, 1.6 Å from the nearest part of the defect", "neighbours_in_r²SCAN": "2 O at 1.97 Å, 1 F at 2.32 Å and 1 Zn at 2.69 Å", "Bader_charge_in_r²SCAN_e": 0.81, "against": "the line of Zn in the perfect crystal", "shift_eV": {"r²SCAN": 1.29, "HSE06": 1.32, "PBEsol": 1.21}, "agreement_between_methods": "The three methods agree on the sign. They span 0.11 eV, or 9% of their mean size.", "parts_in_r²SCAN_eV": {"initial_state": 1.96, "screening": -0.67}, "alignment_and_images_included_in_r²SCAN_eV": 0.33, "reference_sites_in_r²SCAN": [{"neighbours": "4 O at 1.97 to 1.98 Å", "Bader_charge_e": 1.27}]}, {"line": "O 1s", "atom": "O11", "which": "of the O at and around the defect, the one with the largest initial-state shift, which is on or near a site of its own, 3.1 Å from the nearest part of the defect", "neighbours_in_r²SCAN": "4 Zn at 1.93 to 2.00 Å", "Bader_charge_in_r²SCAN_e": -1.26, "against": "the line of O in the perfect crystal", "shift_eV": {"r²SCAN": 0.44, "HSE06": 0.46, "PBEsol": 0.43}, "agreement_between_methods": "The three methods agree on the sign. They span 0.03 eV, or 7% of their mean size.", "parts_in_r²SCAN_eV": {"initial_state": 0.54, "screening": -0.1}, "alignment_and_images_included_in_r²SCAN_eV": 0.32, "reference_sites_in_r²SCAN": [{"neighbours": "4 Zn at 1.97 to 1.98 Å", "Bader_charge_e": -1.27}]}], "structure_in_r²SCAN": {"shape": "One F lies on a 4-fold site of O, with 4 Zn at 2.14 to 2.32 Å. A 4-fold site of O is empty, 3.20 Å from the F. Of the host's other atoms, these have drawn together: Zn–Zn from 3.21 to 2.69 Å.", "largest_force_eV_per_Å": 0.03, "triplet_above_the_closed_shell_at_this_structure_and_k_point_eV": 2.1, "nearest_and_most_shifted_atoms": {"columns": "atom, x, y and z (Å from the defect's middle), Bader charge (e), and initial-state shift (eV; F 1s, O 1s and Zn 2p) from its own site in the perfect crystal, or for one of the defect's own atoms from its reference", "rows": ["F1 -0.803 -0.461 1.305 -0.80 -0.14", "Zn2 -0.529 -0.305 -0.997 +0.81 +1.96", "Zn3 0.785 2.121 -0.764 +0.99 +1.40", "Zn4 2.239 -0.379 -0.756 +1.00 +1.40", "Zn5 0.822 0.478 -3.185 +1.04 +1.39", "Zn6 0.947 0.546 2.012 +1.27 +0.91", "Zn7 -0.811 -2.500 1.972 +1.28 +0.85", "Zn8 -2.574 0.551 1.973 +1.28 +0.85", "O9 -0.777 -2.237 -1.281 -1.27 +0.48", "O10 -2.329 0.441 -1.283 -1.27 +0.47", "O11 0.789 2.303 1.233 -1.26 +0.54", "O12 2.391 -0.472 1.242 -1.26 +0.53", "O13 -0.783 -0.454 -3.864 -1.27 +0.42", "O14 2.365 3.199 -1.300 -1.27 +0.34", "O15 3.961 0.442 -1.294 -1.27 +0.35", "O16 2.400 -0.451 -3.884 -1.26 +0.39"]}, "references": {"F_O(+1)": "One F lies on a 4-fold site of O, with 4 Zn at 2.16 to 2.20 Å."}, "primitive_cell_Å": ["3.2354 0.0000 0.0000", "-1.6177 2.8020 0.0000", "0.0000 0.0000 5.2115"], "supercell_matrix": [[2, 4, -1], [1, -3, -1], [-4, -3, -1]], "nearest_image_Å": 12.4}, "run_times": ["r²SCAN relaxation in VASP, with core levels and a triplet's single point, 2 runs (139 to 140 atoms): 726 to 1,961 s each on 16 vCPUs (AMD EPYC, Intel Xeon).", "r²SCAN relaxation of the perfect cell in VASP, with core levels (140 atoms): 606 s on 16 vCPUs (AMD EPYC).", "r²SCAN single point in VASP, and its Bader charges in critic2, 3 runs (139 to 140 atoms): 334 to 525 s each on 16 vCPUs (AMD EPYC).", "r²SCAN single points without a core hole and with each, in VASP, from a semilocal warm-up, 4 runs (139 to 140 atoms): 648 to 962 s each on 16 vCPUs (AMD EPYC, Intel Xeon).", "HSE06 single point without a core hole, in VASP, from a semilocal warm-up, 3 runs (139 to 140 atoms): 999 to 1,446 s each on 16 vCPUs (AMD EPYC, Intel Xeon).", "HSE06 single point with a core hole, in VASP, from a semilocal warm-up, 6 runs (139 to 140 atoms): 1,057 to 1,996 s each on 16 vCPUs (AMD EPYC, Intel Xeon).", "PBEsol single points without a core hole and with each, in VASP, from a semilocal warm-up, 4 runs (139 to 140 atoms): 322 to 1,036 s each on 16 vCPUs (AMD EPYC).", "PBEsol single point without a core hole, in VASP, from a semilocal warm-up (140 atoms): 241 s on 16 vCPUs (AMD EPYC)."]}